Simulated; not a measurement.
{"formula": "Na2Th(PO4)2", "space_group": "C2/c", "property": "band gap under pressure", "method": {"name": "r²SCAN, from cells of slightly less and more volume with the shape and atoms relaxed, at 0 K", "program": "dft", "known_error": "In our tests of r²SCAN on nine mostly stiff crystals without moments, the gap's dE/d ln V was on average 1.0 eV from the measured one and its dE/dP 7 meV per GPa, though a soft crystal's error per GPa can be many times that."}, "notes": ["The slopes leave out spin–orbit coupling, which can change them.", "The remaining notes are on the crystal's structure and ground state.", "The gap in r²SCAN is typically 20 to 30% too narrow, by our tests.", "With spin–orbit coupling a gap in r²SCAN is usually too narrow, so it needn't be nearer the real one than the gap without."], "caution": "Some of these results are doubtful; see the notes after them.", "values": {"gap_slope_with_pressure_meV_per_GPa": 6.7, "gap_slope_with_log_volume_eV": -0.35, "least_direct_gap_slope_with_log_volume_eV": -0.27, "hydrostatic_bulk_modulus_GPa": 52.6}, "structure": {"cell": {"a": 7.038, "b": 21.792, "c": 9.084, "beta": 111.24}, "sites": [["Na", "8f", 0.1072, 0.1891, 0.458], ["Na", "8f", 0.1262, 0.4372, 0.4954], ["Th", "4e", 0, 0.7029, 0.25], ["Th", "4e", 0, 0.9271, 0.25], ["P", "8f", 0.1798, 0.3106, 0.1495], ["P", "8f", 0.186, 0.0658, 0.1247], ["O", "8f", 0.0238, 0.3109, 0.4915], ["O", "8f", 0.035, 0.0809, 0.482], ["O", "8f", 0.1425, 0.1945, 0.9137], ["O", "8f", 0.1986, 0.2527, 0.2523], ["O", "8f", 0.2015, 0.0106, 0.233], ["O", "8f", 0.2088, 0.3687, 0.2491], ["O", "8f", 0.2219, 0.3785, 0.768], ["O", "8f", 0.2044, 0.4474, -0.0089]], "relaxed_in": "r²SCAN", "starting_structure": "a measured one from the Crystallography Open Database"}, "ground_state": {"method": "r²SCAN", "program": "dft", "energy_above_hull_meV_per_atom": 0, "band_gap_eV": 5.62, "band_gap_with_spin_orbit_eV": 5.51, "magnetic_order": "none"}, "notes_on_the_results": {"notes": ["With 2% less and more volume (steps of 0.02 in ln V), and the shape and atoms relaxed, the pressure changes by +1.12 and −0.98 GPa, which is a bulk modulus of 52.6 GPa. Each 1% of volume changes a by 0.22%, b by 0.31% and c by 0.55%, and the angles too.", "The r²SCAN gap changes by +8 meV when squeezed and by −6 meV when stretched, so dE/d ln V is −0.35 eV and dE/dP is 6.7 meV per GPa.", "The least direct gap changes by +3 meV when squeezed and by −8 meV when stretched, so its dE/d ln V is −0.27 eV and its dE/dP is 5.1 meV per GPa. The two sides differ, so that slope is rough.", "In this method a strain lowers the structure's energy, so it is mechanically unstable, and these results are for it with its symmetry kept.", "A slope of under 1 eV in the volume is within the method's error, so even its sign is unsure.", "The remaining notes are on the crystal's structure and ground state.", "The ground state's band edges weren't searched for again with spin–orbit coupling, so its gap with that may be too wide."]}, "run_times": {"this_property": ["r²SCAN relaxation in a fixed cell, 9 runs (52 atoms, 81 k-points): from 40 s (4 steps) to 1.8 min (8 steps) on 16 vCPUs, summing to 9.9 min.", "r²SCAN single point with band energies, 3 runs (52 atoms, 20 k-points, bands at 29 k-points): 17 to 21 s each on 16 vCPUs (AMD EPYC), summing to 55 s.", "Together these used 2.9 vCPU-hours."]}}